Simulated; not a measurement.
{"formula": "NbNi2Pt6", "space_group": "C2/m", "property": "plasma frequency and Fermi velocity", "method": {"name": "r²SCAN", "program": "The DFT code and BoltzTraP2 26.3.1", "known_error": "In our tests on 28 metals, its plasma frequencies missed the measured ones by 13% in the median and were mostly too high, most of all in the magnets Fe and FeSn, at 1.7 and 2.6 times the measured."}, "notes": ["BoltzTraP2 interpolated the bands from 4563 irreducible k-points. The sums over the Fermi surface are at 300 K, without spin–orbit coupling. The plasma frequency is Drude's, unscreened. All electrons are taken to have one mean free path λ, which isn't calculated. Correlations that make electrons heavier are left out.", "These are the figures of the magnetic order that is given, and can change much with that order.", "The remaining notes are on the crystal's structure and ground state.", "r²SCAN can give a metal moments that are too large, or that the real one lacks, and can choose the wrong order."], "caution": "The crystal's structure or ground state is in some doubt; see the notes after the results.", "structure": {"cell": {"a": 11.651, "b": 3.84, "c": 6.187, "beta": 108.89}, "sites": [["Nb", "2a", 0, 0, 0], ["Ni", "4i", 0.447, 0, 0.6657], ["Pt", "4i", 0.1058, 0, 0.6681], ["Pt", "4i", 0.2182, 0, 0.3346], ["Pt", "4i", 0.342, 0, 0.9965]], "relaxed_in": "r²SCAN", "starting_structure": "a calculated one from the Alexandria database"}, "values": {"plasma_frequency_eV": 2.98, "rms_fermi_velocity_1e5_m_per_s": 2.75, "resistivity_times_mean_free_path_1e-16_ohm_m2": 17.1, "lowest_plasma_frequency_eV": 2.59, "highest_plasma_frequency_eV": 3.32, "resistivity_times_mean_free_path_along_best_axis_1e-16_ohm_m2": 13.4, "resistivity_times_mean_free_path_along_worst_axis_1e-16_ohm_m2": 22.6}, "ground_state": {"method": "r²SCAN", "program": "dft", "energy_above_hull_meV_per_atom": 46, "magnetic_order": "antiferromagnetic", "kind_of_order_is_decided_in_this_method": false}, "notes_on_the_results": {"notes": ["The plasma frequency is 3.32 eV along b, 2.99 at 4° from the normal to the ab plane and 2.59 at 4° from a, with a root mean square of 2.98. On their own k-mesh, these sums have 0.65 states per eV and atom at the Fermi level.", "The resistivity times λ is 13.4 × 10⁻¹⁶ Ω m² along b, 17.7 at 16° from the normal to the ab plane and 22.6 at 16° from a, with a harmonic mean of 17.1.", "The remaining notes are on the crystal's structure and ground state.", "The magnetic order is undecided, since the lowest states are too close to rank with confidence."]}, "run_times": {"this_property": ["r²SCAN single point with band energies, 33 runs (18 atoms, 400 k-points, spin-polarised): from 51 s (bands at 160 k-points) to 1.9 min (bands at 304 k-points) on 16 vCPUs (AMD EPYC), summing to 47 min.", "BoltzTraP2, band interpolation and Boltzmann transport, 4 runs (18 atoms, 22 bands): from 6 s (90 irreducible k-points) to 22 s (1,602 irreducible k-points) on 4 vCPUs (AMD EPYC), summing to 41 s.", "BoltzTraP2, band interpolation and Boltzmann transport (18 atoms, 22 bands, 4,563 irreducible k-points): 54 s on 32 vCPUs (Intel Xeon).", "Together these used 13 vCPU-hours."]}}